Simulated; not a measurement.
{"formula": "Ag3ReBr2F6", "space_group": "C2/m", "property": "band gap", "method": {"name": "HSE06, without phonons or spin–orbit coupling", "program": "dft", "known_error": "In our one test on a magnet of a 4d or 5d metal HSE06's gap was about 2 eV wider than the measured one, and in 44 magnetic insulators of 3d metals it missed by 0.7 eV on average."}, "notes": ["Whether the gap is direct is judged in the zone of the magnetic cell, which is twice as large as the crystal's primitive cell and folds its bands.", "HSE06 with spin–orbit coupling isn't set up here for magnets.", "Spin–orbit coupling, which is left out, may change this gap.", "The remaining notes are on the crystal's structure and ground state.", "The magnetic orders were compared without spin–orbit coupling, which is strong on Re, and can change which is lowest.", "r²SCAN can choose the wrong magnetic order, or give one to a crystal that really has none."], "caution": "The crystal's structure or ground state is in some doubt; see the notes after the results.", "values": {"band_gap_eV": 1.42, "gap_type": "indirect, but nearly direct", "least_direct_gap_eV": 1.43, "band_gap_with_spin_orbit_eV": null}, "structure": {"cell": {"a": 13.75, "b": 7.13, "c": 4.591, "beta": 91.29}, "sites": [["Ag", "2a", 0, 0, 0], ["Ag", "4f", 0.25, 0.25, 0.5], ["Re", "2d", 0, 0.5, 0.5], ["Br", "4i", 0.1849, 0, 0.1354], ["F", "4i", 0.3823, 0, 0.7135], ["F", "8j", 0.0595, 0.311, 0.7309]], "relaxed_in": "r²SCAN", "starting_structure": "a calculated one from the Alexandria database"}, "ground_state": {"method": "r²SCAN", "program": "dft", "energy_above_hull_meV_per_atom": 0, "band_gap_eV": 0.26, "band_gap_with_spin_orbit_eV": 0.27, "magnetic_order": "antiferromagnetic", "kind_of_order_is_decided_in_this_method": false}, "notes_on_the_results": {"notes": ["The remaining notes are on the crystal's structure and ground state.", "The magnetic order is undecided, since the lowest states are too close to rank with confidence.", "The gap depends on the order: in r²SCAN and on the same k-points, another state, with a net moment of 2.0 μB per formula unit, has a gap that is 0.06 eV narrower."]}, "run_times": {"this_property": ["HSE06 single point with band energies (24 atoms, 18 k-points, bands at 5 k-points, spin-polarised): 3.2 min on 16 vCPUs (Intel Xeon)."]}}